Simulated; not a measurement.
{"formula": "LaMgInGe2", "space_group": "P3m1", "property": "band gap under pressure", "method": {"name": "r²SCAN, from cells of slightly less and more volume with the shape and atoms relaxed, at 0 K", "program": "dft", "known_error": "In our tests of r²SCAN on nine mostly stiff crystals without moments, the gap's dE/d ln V was on average 1.0 eV from the measured one and its dE/dP 7 meV per GPa, though a soft crystal's error per GPa can be many times that."}, "caution": "Some of these results are doubtful; see the notes after them.", "structure": {"cell": {"a": 4.474, "c": 7.275}, "sites": [["La", "1a", 0, 0, 0], ["Mg", "1b", "1/3", "2/3", 0.356], ["In", "1c", "2/3", "1/3", 0.6221], ["Ge", "1b", "1/3", "2/3", 0.7571], ["Ge", "1c", "2/3", "1/3", 0.2433]], "relaxed_in": "r²SCAN", "starting_structure": "a guess, made by putting other elements into another crystal's structure, and relaxing or resizing it with learned potentials"}, "values": {"gap_slope_with_pressure_meV_per_GPa": -12.4, "gap_slope_with_log_volume_eV": 0.77, "least_direct_gap_slope_with_log_volume_eV": -2.04, "hydrostatic_bulk_modulus_GPa": 62.1}, "ground_state": {"method": "r²SCAN", "program": "dft", "energy_above_hull_meV_per_atom": 0, "band_gap_eV": 0.07, "magnetic_order": "none"}, "notes_on_the_results": {"notes": ["With 1% less and more volume (steps of 0.01 in ln V), and the shape and atoms relaxed, the pressure changes by +0.63 and −0.61 GPa, which is a bulk modulus of 62.1 GPa. Each 1% of volume changes a by 0.32% and c by 0.36%.", "The r²SCAN gap changes by −8 meV when squeezed and by +8 meV when stretched, so dE/d ln V is 0.77 eV and dE/dP is −12.4 meV per GPa.", "The least direct gap changes by +21 meV when squeezed and by −20 meV when stretched, so its dE/d ln V is −2.04 eV and its dE/dP is 32.8 meV per GPa.", "A slope of under 1 eV in the volume is within the method's error, so even its sign is unsure.", "The remaining notes are on the crystal's structure and ground state.", "In r²SCAN, a gap as narrow as this crystal's is often half the real one, or less."]}, "run_times": {"this_property": ["r²SCAN relaxation in a fixed cell, 5 runs (5 atoms, 847 k-points): from 4 s (1 step) to 27 s (4 steps) on 16 vCPUs, summing to 70 s.", "r²SCAN single point with band energies, 3 runs (5 atoms, 450 k-points, bands at 238 k-points): 20 to 22 s each on 4 vCPUs (AMD EPYC), summing to 63 s.", "Together these used 23 vCPU-minutes."]}}